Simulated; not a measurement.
{"formula": "Ca3Ga2As4", "space_group": "Pnnm", "property": "effective masses", "method": {"name": "r²SCAN without spin–orbit coupling or phonons, as the bare bands' conductivity masses, averaged over each edge's carriers at 300 K", "program": "The DFT code and BoltzTraP2 26.3.1", "known_error": "In our tests against HSE06 with spin–orbit coupling, r²SCAN's mean masses were 8% off for the electrons of 12 semiconductors and 13% off for the holes of nine, which were mostly too light."}, "notes": ["A carrier's mass is the harmonic mean over directions.", "The distance to the next band is the least at one k-point, among the states within 0.1 eV of the edge."], "caution": "The crystal's structure or ground state is in some doubt; see the notes after the results.", "structure": {"cell": {"a": 6.591, "b": 15.734, "c": 4.156}, "sites": [["Ca", "2a", 0, 0, 0], ["Ca", "4g", 0.2853, 0.1966, 0], ["Ga", "4g", 0.1329, 0.4142, 0], ["As", "4g", 0.2432, 0.8343, 0], ["As", "4g", 0.2379, 0.5665, 0]], "relaxed_in": "r²SCAN", "starting_structure": "a calculated one from the Alexandria database"}, "values": {"electron_mass_mₑ": 0.16, "electron_masses_by_direction_mₑ": {"along c": 0.11, "along a": 0.17, "along b": 0.27}, "electron_density_of_states_mass_mₑ": 0.15, "effective_density_of_conduction_states_at_300_K_per_cm3": 1.4e+18, "conduction_bottom_at": "Γ", "distance_to_the_next_conduction_band_eV": 0.05, "hole_mass_mₑ": 0.36, "hole_masses_by_direction_mₑ": {"along a": 0.2, "along c": 0.56, "along b": 0.61}, "hole_density_of_states_mass_mₑ": 0.43, "effective_density_of_valence_states_at_300_K_per_cm3": 7.1e+18, "valence_top_at": "Γ", "distance_to_the_next_valence_band_eV": 0.02}, "ground_state": {"method": "r²SCAN", "program": "dft", "energy_above_hull_meV_per_atom": 0, "magnetic_order": "none"}, "notes_on_the_results": {"notes": ["The remaining notes are on the crystal's structure and ground state.", "Learned potentials relaxed some other structures of this formula and put them higher, and DFT didn't calculate them, so one may still be lower.", "At its size, the gap in r²SCAN is typically 20 to 40% too narrow, by our tests, and can be under half the real one."]}, "run_times": {"this_property": ["r²SCAN single point with band energies, 6 runs (18 atoms, 48 k-points): from 12 s (bands at 33 k-points) to 36 s (bands at 320 k-points) on 16 vCPUs (AMD EPYC), summing to 2.8 min.", "BoltzTraP2, band interpolation and Boltzmann transport (18 atoms, 6 bands, 501 irreducible k-points): 7 s on 4 vCPUs (AMD EPYC).", "Together these used 45 vCPU-minutes."]}}